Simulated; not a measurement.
{"formula": "K2RuONI5", "space_group": "Pnma", "property": "barrier to an ion's migration", "of": {"ion": "K", "charge": 1, "mechanism": "vacancy", "path": "the easiest"}, "method": {"name": "HSE06 in a supercell, on paths from nudged elastic bands in the learned potential PET-MAD", "program": "The DFT code, with UPET 0.3.1 and ASE 3.30 for the paths", "known_error": "In our tests on 21 barriers of charged defects in insulators, nearly all of them vacancies, HSE06 missed the measured one by 0.16 eV on average and was too low in 17, where r²SCAN missed by 0.13 eV."}, "notes": ["The barrier is the least energy, above the lowest form of one isolated vacancy, at which the hops that were found join into an endless path. The energy to make the vacancy, its binding to other defects, and zero-point motion are left out.", "The supercell has 80 atoms and repeats every 13.9 Å, with the crystal's lattice held. The vacancy is made by removing K⁺, against a uniform background charge, so no polaron goes with it. The lattice is r²SCAN+rVV10's, and HSE06's own could give another barrier. Nothing is added to HSE06 for the dispersion forces that the ground state's method has. The potential has no notion of charge, so its own energies may be those of another charge.", "The potential's own figures and the size corrections come from structures that the learned potential PET-MAD relaxed and DFT didn't. The potential was trained on r²SCAN, and has no notion of charge.", "Each energy has its own size correction, for the strain between the defect and its periodic copies, which the potential finds in a cell of 320 atoms.", "HSE06 samples the supercell's whole zone with one special k-point.", "The search follows a limited number of forms and hops, and can miss a lower path.", "Fixed settings of the search for hops, unless a run says otherwise: BFGS relaxes the defect's forms to 0.015 eV/Å or for 150 steps, whichever comes first. Each hop is first relaxed halfway along, in up to 5 of the roomiest ways past the atoms in between. Only hops that may bear on a barrier, and a few more, get a band, by one of those ways. Another way gets one only if its middle lies below that band's top, so a lower way can be missed. A band starts with 5 to 9 images between its ends, and has springs of 1 eV/Å² and the improved tangent. FIRE moves it to 0.3 eV/Å or for 25 steps, and then, with its top image climbing and looser limits for the others, to 0.04 eV/Å or for 80 steps. A band that passes a resting place is split there. A top image that hasn't settled is then moved on its own, by BFGS. A hop is given up if its ends relax to other places, if over 0.12 eV/Å is left on its top image, or if an atom jumps over 2.2 Å between images. In a larger cell BFGS relaxes each form and saddle to 0.01 eV/Å or for 110 steps, with a saddle kept from moving along its unstable mode, or along its band if none is found. It counts as lost there if its fastest atom's distance to one of its 4 nearest neighbours changes by over 0.3 Å. Any band still running 120 minutes into the search is stopped, and so is any relaxation at 180 minutes.", "Fixed settings of the denser bands in PET-MAD: up to 12 hops that still have no saddle, and may decide the easiest path or the barrier that was asked for, get such bands from two starts, and keep the lower. Those have 7 to 35 images between their ends, whatever number the run has set, and springs of 5 eV/Å². FIRE moves them whole for up to 250 steps, and only then do their top images climb, by BFGS. They are given up 220 minutes into the search, and in this potential the search's other two limits on time are 180 minutes longer than usual.", "Fixed settings of DFT's correction of a hop: it takes up to 10 quasi-Newton steps, which start from the potential's force constants and move no atom over 0.2 Å. They end once the next is predicted to change the energy by under 0.02 eV, or 0.06 after the last that is allowed, and that change is added. A saddle whose first forces reach 0.15 eV/Å (rms) is also tested by a step off it, if any step is left. HSE06 takes its own such steps after the semilocal functional's, from that one's geometry and force constants wherever it has settled the cell.", "The values leave out spin–orbit coupling.", "The remaining notes are on the crystal's structure and ground state.", "The gap of a halide in r²SCAN+rVV10 is typically 25 to 35% too narrow, by our tests.", "With spin–orbit coupling a gap in r²SCAN+rVV10 is usually too narrow, so it needn't be nearer the real one than the gap without."], "caution": "Some of these results are doubtful; see the notes after them.", "values": {"barrier_eV": 0.55, "path_crosses_the_crystal": "in the ac plane", "hops_calculated_in_DFT": [{"between": "two K sites", "length_Å": 5.0, "saddle_above_the_lowest_form_eV": 0.55}], "neighbours_of_the_moving_ion": {"at_the_limiting_saddle": "4 I at 3.25 to 3.28 Å and 1 O at 4.14 Å", "nearest_other_atom_there": "Ru at 4.30 Å", "nearest_I_there_had_they_not_moved": "2.80 to 2.94 Å", "nearest_I_when_it_is_on_its_lattice_site": "10 at 3.63 to 4.15 Å"}, "size_correction_in_the_barrier_eV": -0.01, "by_the_learned_potential_alone": {"barrier_eV": 0.68, "energies_along_the_limiting_hop_without_size_correction_eV": [0.0, 0.06, 0.2, 0.39, 0.59, 0.69, 0.64, 0.49, 0.26, 0.09, 0.0], "limiting_hop_bows_by_Å": 0.2}}, "structure": {"cell": {"a": 14.663, "b": 11.529, "c": 7.714}, "sites": [["K", "8d", 0.1415, 0.0006, 0.1537], ["Ru", "4c", 0.1081, 0.25, 0.6816], ["O", "4c", 0.4673, 0.25, 0.0757], ["N", "4c", 0.0195, 0.25, 0.535], ["I", "4c", 0.0017, 0.25, 0.9735], ["I", "4c", 0.2218, 0.25, 0.4001], ["I", "4c", 0.261, 0.25, 0.8877], ["I", "8d", 0.1104, 0.0129, 0.6879]], "relaxed_in": "r²SCAN+rVV10", "starting_structure": "a calculated one from the Materials Project"}, "ground_state": {"method": "r²SCAN+rVV10", "program": "dft", "energy_above_hull_meV_per_atom": 59, "magnetic_order": "none"}, "notes_on_the_results": {"notes": ["The path that was followed crosses the crystal along c. With other hops, which only the potential followed here and puts no higher than the limiting one, a path crosses the crystal in the ac plane.", "For comparison, r²SCAN+rVV10 by the DFT code puts the limiting saddle 0.62 eV above the same form of the vacancy, with the same correction for the cell's size, where HSE06 has 0.55.", "On the vacancy as r²SCAN+rVV10 had relaxed it, HSE06 found forces of 0.62 eV/Å (rms), and took 2 steps, which moved atoms by up to 0.09 Å. On the saddle as r²SCAN+rVV10 had relaxed it, HSE06 found forces of 0.62 eV/Å (rms), and took 2 steps, which moved atoms by up to 0.08 Å.", "Of 10 candidate hops, the potential has a finished band for 8. With no correction for the cell's size, it has the limiting hop's top at 0.69 eV. The lowest hops that this calculation left to the potential are one of 4.78 Å along ⟨101⟩, with its top at 0.64 eV; one of 5.75 Å along b, at 1.20 eV; one of 5.78 Å along b, at 1.38 eV. Those with no finished band include one of 7.48 Å in the ac plane, whose roughly relaxed middle lies at 1.89 eV.", "HSE06's barrier was sought only for the easiest path. In the semilocal functional, the easiest path takes 0.62 eV, and joining hops into one network in all three directions takes 1.20 eV, by a calculation that rests partly on structures which only the potential relaxed.", "To the potential this lattice is squeezed, with a mean pressure of 0.5 GPa, which can shift its own values.", "In the supercell the potential has 0.69 eV for the saddle that limits its own easiest path, and on the same structures, with no atom moved, a second potential, PET-OMat, has 0.64 eV.", "The remaining notes are on the crystal's structure and ground state.", "The ground state's band edges weren't searched for again with spin–orbit coupling, so its gap with that may be too wide."]}, "run_times": {"this_property": ["HSE06 single point (40 atoms, 2 k-points): 27 s on 16 vCPUs (Intel Xeon).", "HSE06 single point, 7 runs (79 atoms, 1 k-point, charged cell): 2.7 to 4.2 min each on 32 vCPUs (Intel Xeon), summing to 27 min.", "r²SCAN+rVV10 single point (40 atoms, 2 k-points): 22 s on 4 vCPUs (Intel Xeon).", "r²SCAN+rVV10 single point, 4 runs (79 atoms, 1 k-point, charged cell): 13 to 44 s each on 16 vCPUs, summing to 1.7 min.", "The learned potential PET-MAD, relaxations and nudged elastic bands for a vacancy's hops, then single points of the smaller cell in PET-OMat (79 atoms, at least 8 paths, minima and saddles relaxed again with 319 atoms): 14 min on 16 vCPUs (Intel Xeon).", "The learned potential PET-MAD, finite-difference Hessian to precondition DFT's steps, 2 runs (79 atoms): 82 to 83 s each on 4 vCPUs (AMD EPYC).", "Together these used 19 vCPU-hours."]}}